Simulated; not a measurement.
{"formula": "Rb2YF5", "space_group": "Pnma", "property": "spin–orbit splittings at the band edges", "method": {"name": "r²SCAN with spin–orbit coupling", "program": "dft", "known_error": "In our tests on 11 semiconductors with no atom heavier than tellurium, r²SCAN's split-off energies were typically 5% under the measured ones (in Carrier and Wei, arXiv:cond-mat/0403409), while its gaps are usually too narrow, and its spin splittings have had only one test against measurement (Sakano et al., arXiv:1205.3005)."}, "notes": ["The bands, and so the gap, were made self-consistent with spin–orbit coupling, with no atom moved.", "The crystal has an inversion, which with time reversal keeps every level twofold, so no band's spins are split.", "Coordinates of k are in the reciprocal axes of the conventional cell.", "The remaining notes are on the crystal's structure and ground state.", "The gap of a halide in r²SCAN is typically 25 to 35% too narrow, by our tests."], "structure": {"cell": {"a": 11.257, "b": 7.383, "c": 6.839}, "sites": [["Rb", "8d", 0.1702, 0.0031, 0.04], ["Y", "4c", 0.0025, 0.25, 0.56], ["F", "4c", 0.0152, 0.25, 0.8785], ["F", "4c", 0.1631, 0.25, 0.3808], ["F", "4c", 0.3156, 0.25, 0.8501], ["F", "8d", 0.0694, 0.5353, 0.6452]], "relaxed_in": "r²SCAN", "starting_structure": "a guess, made by putting other elements into another crystal's structure, and relaxing or resizing it with learned potentials"}, "values": {"r²SCAN_gap_without_the_coupling_eV": 7.6, "r²SCAN_gap_with_the_coupling_eV": 7.6, "valence_top_at": "zone-boundary point k = (0, 0.5, 0.5)", "conduction_bottom_at": "Γ", "valence_spin_splitting_meV": 0, "valence_spin_splitting_coefficient_α_eV_Å": 0, "conduction_spin_splitting_meV": 0, "conduction_spin_splitting_coefficient_α_eV_Å": 0}, "ground_state": {"method": "r²SCAN", "program": "dft", "energy_above_hull_meV_per_atom": 0, "magnetic_order": "none"}, "notes_on_the_results": {"notes": ["Without the coupling, neither edge is a threefold level that lies clear of the other bands, so no split-off energy is given."]}, "run_times": {"this_property": ["r²SCAN+SOC single point with band energies (32 atoms, 18 k-points, with a search for the band edges over many further k-points): 36 s on 16 vCPUs (Intel Xeon)."]}}